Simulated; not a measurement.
{"formula": "LaBiCu2O2Se2", "space_group": "P4mm", "property": "point defect", "of": {"defect": "Zr on La's site"}, "method": {"name": "DD-RSH-CAM supercell at one k-point, with the atoms held where r²SCAN left them after a search in PBEsol, and corrected for its size", "program": "VASP 6.6.1, with our DFT code for the band gap and the permittivities, and pydefect 0.10.1 for the correction", "known_error": "Seventeen donors' levels were 0.19 eV from measured ones on average, but the six deeper than 0.1 eV were 0.4 off and the worst 1.7."}, "notes": ["Charges from +1 to −1 were calculated, in a supercell of 64 atoms whose images lie 11.3 Å apart. There, at one mean-value k-point, away from Γ, VASP relaxed eight defect structures with PBEsol, and then, with r²SCAN, the best at each charge that the defect held. A relaxation stops, often at its first step in the second functional, once it is predicted to gain under 4 meV more in the first or 8 meV in the second, and that gain is counted. One that runs out of steps may have up to 50 meV left. The size correction (after Kumagai and Oba) uses a static permittivity of 23 to 63 by axis, from our DFT code's perturbation theory with r²SCAN. That functional gives this crystal a direct gap of only 0.48 eV, so the permittivity is a rough one, from a coarse k-mesh that avoids the points of high symmetry.", "Only the nearest neighbours are listed, so longer bonds may be left out.", "A shallow level's depth isn't the hybrid's own, since the model takes its mass and permittivity from the study in r²SCAN.", "The remaining notes are on the crystal's structure and ground state.", "r²SCAN binds monovalent Cu in oxides too weakly against divalent Cu and the metal, by about 0.1 eV for each Cu atom in our test against measurement. So it makes Cu₂O unstable against CuO and Cu, though the real one is stable.", "The ground state's two gaps alone don't show whether spin–orbit coupling has inverted the bands.", "r²SCAN puts Cu's and Ag's filled d levels too high, so such a compound's gap is typically 0.6 to 1.1 eV too narrow, and can close.", "With spin–orbit coupling a gap in r²SCAN is usually too narrow, unless the bands are inverted, so it needn't be nearer the real one than the gap without."], "caution": "Some of these results are doubtful; see the notes after them.", "values": {"host_band_gap_eV": 1.3, "stable_charges": [1, 0], "transition_levels": [{"charges": "+1/0", "above_valence_band_eV": 1.3, "below_conduction_band_eV": 0.0, "kind": "shallow donor"}]}, "structure": {"cell": {"a": 3.994, "c": 8.902}, "sites": [["La", "1a", 0, 0, 0], ["Bi", "1b", 0.5, 0.5, 0.2795], ["Cu", "2c", 0.5, 0, 0.6483], ["O", "2c", 0.5, 0, 0.1498], ["Se", "1a", 0, 0, 0.4843], ["Se", "1b", 0.5, 0.5, 0.8223]], "relaxed_in": "r²SCAN", "starting_structure": "a calculated one from the Open Quantum Materials Database"}, "ground_state": {"method": "r²SCAN", "program": "our DFT code", "energy_above_hull_meV_per_atom": 8, "magnetic_order": "none"}, "notes_on_the_results": {"notes": ["Those differ slightly, which adds to the error of any difference between the runs, and can by itself fail a check.", "VASP then ran DD-RSH-CAM on two of the defect's structures and on the perfect cell, with the atoms held. Those are the states that were stable in r²SCAN or might become so, with any other spin that lay lowest in PBEsol but that neither of the two could hold, and the hybrid hasn't tested any other charge. The valence-band top is the perfect cell's highest level, moved by r²SCAN's step from its k-point to the true top, and the gap of 1.3 eV is DD-RSH-CAM's by our DFT code. These values leave out spin–orbit coupling, which narrows the ground state's gap by 0.22 eV. DD-RSH-CAM's share of exact exchange falls from 100% at short range to 10% at long range, which is the inverse of the crystal's electronic permittivity, and is half way between at 0.4 Å. In our tests DD-RSH-CAM gives Cu₂O its measured gap, but makes those of CuCl, CuBr and CuI 0.5 to 0.8 eV too wide.", "As the Fermi level rises through the gap, the defect's charge goes from +1 to 0. (+1/0) is shallow: no deeper state of its electron was found, and a hydrogen-like model with a calculated band mass of 0.2 free-electron masses binds it by under 0.01 eV. No negative state was found to be stable in the gap.", "Counting from the valence-band top, the study from r²SCAN's energies, in HSE06's gap of 1.0 eV, has (+1/0) shallow, under 0.01 eV from the conduction-band bottom by a hydrogen-like model.", "At a charge of +1, it has 4 O at 2.06 Å and 4 Se at 3.36 to 3.39 Å, where La had 4 O at 2.40 Å and 4 Se at 3.24 Å, and lies 0.5 Å off the site.", "In DD-RSH-CAM some of the charge is in a band at a charge of 0, so that state is left out.", "At a charge of +1, DD-RSH-CAM leaves a force of 0.7 eV/Å, net of any in the perfect cell, on an atom, so that state might gain up to some tenths of an eV by relaxing.", "Where Zr has a partly filled d or f shell, its levels are less sure, since its structures and spins come from semilocal functionals, and a hybrid too can misplace such a shell. At a charge of −1 the extra electrons spread widely from each of the search's usual starting structures that settled in PBEsol, whose conduction band lies too low. So three distorted starting structures were relaxed again at a k-point where that band lies 0.81 eV higher. None gave a settled structure with those electrons localised in the gap. A DX centre isn't ruled out.", "These further numbers aren't settled. A state at a charge of 0 isn't counted, since some of the charge is in a band. If it is counted, then by DD-RSH-CAM's own states, at +1 and 0, (+1/0) lies 0.41 eV inside the conduction band. The energy of so spread an electron depends on the cell. At its one k-point, the perfect crystal's lowest empty level lies 0.69 eV above the conduction-band bottom, and the electron gains up to 0.17 eV by exchange with itself."]}, "run_times": {"this_property": ["Our DFT code, r²SCAN DFPT permittivity and Born charges with their ground state (8 atoms, 294 k-points, further k-points of its own for the field's response): 29 s on 16 vCPUs (AMD EPYC).", "Our DFT code, RPA@r²SCAN dielectric matrix at one q-point with its ground state (8 atoms, 4 k-points, 1,275 empty bands, 150 eV screening cutoff): 16 s on 16 vCPUs (AMD EPYC).", "Our DFT code, DD-RSH-CAM single point (8 atoms, 147 k-points): 2.1 min on 16 vCPUs (Intel Xeon).", "Our DFT code, DD-RSH-CAM's screened stand-in single point with band energies (8 atoms, 147 k-points, bands at 1 k-point): 59 s on 16 vCPUs (AMD EPYC).", "Our DFT code, r²SCAN single point, 2 runs (8 atoms): 7 s (64 k-points) and 7 s (294 k-points) on 4 vCPUs (AMD EPYC).", "Our DFT code, HSE06 single point with band energies (8 atoms, 147 k-points, bands at 1 k-point): 56 s on 16 vCPUs (AMD EPYC).", "Our DFT code, r²SCAN single point with band energies (8 atoms, 128 k-points, bands at 4 k-points): 9 s on 4 vCPUs (AMD EPYC).", "Our DFT code, r²SCAN DFPT permittivity and Born charges with their ground state (8 atoms, 64 k-points): 4.7 min on 4 vCPUs (AMD EPYC).", "Our DFT code, r²SCAN DFPT Γ-point phonons with their ground state (8 atoms, 64 k-points): 21 min on 4 vCPUs (AMD EPYC).", "pydefect, finite-size charge corrections, 8 runs: 2 to 3 s each on 4 vCPUs, summing to 17 s.", "Its runs, timed or not, include those on the perfect crystal, and the semilocal search for the defect's structures."]}}